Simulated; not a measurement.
{"formula": "Ag3Zn3Ga2", "space_group": "C2/m", "property": "Bader charges", "method": {"name": "r²SCAN, with Bader's analysis of the density", "program": "our DFT code", "known_error": "In our tests on over 100 crystals, our DFT code's and VASP's mean charges of an element differed by 0.01 e in the median, and by about 0.3 e at most, in perchlorates, where our DFT code's match a calculation with all the electrons."}, "notes": ["Sites are numbered by element in the order of the structure's list, and are given only where an element's atoms differ by 0.05 e or more.", "A Bader charge is not an oxidation state: in a salt it's usually smaller, and in an alloy it also counts how the atoms share the space.", "Our own script averages the atoms' charges, and gives any maximum of the density on a bond between two like atoms of a non-metal or metalloid to those atoms.", "Electrons between the atoms, as in an electride, count as an atom's unless the density has a maximum there."], "structure": {"cell": {"a": 17.581, "b": 3.31, "c": 4.445, "beta": 91.83}, "sites": [["Ag", "2a", 0, 0, 0], ["Ag", "4i", 0.1202, 0, 0.5255], ["Zn", "2d", 0, 0.5, 0.5], ["Zn", "4i", 0.3785, 0, 0.966], ["Ga", "4i", 0.2525, 0, 0.2493]], "relaxed_in": "r²SCAN", "starting_structure": "a calculated one from the Alexandria database"}, "values": {"mean_charges_e": {"Ag": -0.29, "Zn": 0.27, "Ga": 0.04}, "charges_of_unlike_sites_e": {"Zn1": 0.32, "Zn2": 0.24}, "mean_basin_volumes_Å3": {"Ag": 18.2, "Zn": 13.7, "Ga": 16.7}}, "ground_state": {"method": "r²SCAN", "program": "our DFT code", "energy_above_hull_meV_per_atom": 59, "magnetic_order": "none"}, "run_times": {"this_property": ["Our DFT code, r²SCAN single point with Bader charges (8 atoms, 640 k-points): 16 s on 16 vCPUs (AMD EPYC)."]}}